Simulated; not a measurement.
{"formula": "C15H11NO4S", "space_group": "P-1", "property": "Bader charges", "method": {"name": "r²SCAN+rVV10, with Bader's analysis of the density", "program": "our DFT code", "known_error": "In our tests on over 100 crystals, our DFT code's and VASP's mean charges of an element differed by 0.01 e in the median, and by about 0.3 e at most, in perchlorates, where our DFT code's match a calculation with all the electrons."}, "notes": ["Sites are numbered by element in the order of the structure's list, and are given only where an element's atoms differ by 0.05 e or more.", "A Bader charge is not an oxidation state: in a salt it's usually smaller, and in an alloy it also counts how the atoms share the space.", "Our own script averages the atoms' charges, and gives any maximum of the density on a bond between two like atoms of a non-metal or metalloid to those atoms.", "The remaining notes are on the crystal's structure and ground state.", "In a crystal of molecules, the gap in r²SCAN+rVV10 was typically 35 to 45% narrower than by G₀W₀ in our tests."], "structure": {"cell": {"a": 8.526, "b": 8.825, "c": 9.688, "alpha": 97, "beta": 115.42, "gamma": 104.34}, "sites": [["C", "2i", 0.0039, 0.2919, 0.2452], ["C", "2i", 0.0715, 0.3721, 0.16], ["C", "2i", 0.1173, 0.6667, 0.6975], ["C", "2i", 0.1374, 0.093, 0.2264], ["C", "2i", 0.154, 0.5215, 0.708], ["C", "2i", 0.1664, 0.9537, 0.2699], ["C", "2i", 0.1738, 0.3116, 0.0963], ["C", "2i", 0.2007, 0.7749, 0.6342], ["C", "2i", 0.2023, 0.1616, 0.1303], ["C", "2i", 0.2601, 0.8803, 0.2131], ["C", "2i", 0.2743, 0.4877, 0.6576], ["C", "2i", 0.2937, 0.0824, 0.0719], ["C", "2i", 0.3188, 0.7378, 0.583], ["C", "2i", 0.3223, 0.9437, 0.1128], ["C", "2i", 0.3572, 0.5943, 0.5948], ["H", "2i", 0.039, 0.4792, 0.1321], ["H", "2i", 0.091, 0.4351, 0.7553], ["H", "2i", 0.1119, 0.9062, 0.3442], ["H", "2i", 0.1724, 0.8875, 0.6261], ["H", "2i", 0.287, 0.7729, 0.2467], ["H", "2i", 0.3414, 0.1319, -0.0054], ["H", "2i", 0.3854, 0.8219, 0.5361], ["H", "2i", 0.3869, 0.344, 0.929], ["H", "2i", 0.3946, 0.8831, 0.0694], ["H", "2i", 0.4509, 0.567, 0.5562], ["H", "2i", 0.4189, 0.5765, 0.0885], ["O", "2i", 0.0392, 0.1578, 0.2808], ["O", "2i", 0.1589, 0.1779, 0.6344], ["O", "2i", 0.2332, 0.3818, 0.0145], ["O", "2i", 0.4355, 0.293, 0.6013], ["N", "2i", 0.4574, 0.3319, 0.8671], ["S", "2i", 0.3269, 0.3065, 0.6793]], "relaxed_in": "r²SCAN+rVV10", "starting_structure": "a measured one from the Crystallography Open Database"}, "values": {"mean_charges_e": {"C": 0.11, "H": 0.17, "O": -1.3, "N": -1.46, "S": 3.22}, "charges_of_unlike_sites_e": {"C1": 0.51, "C2": 0.01, "C3": 0.01, "C4": 0.47, "C5": -0.01, "C6": 0.01, "C7": 0.94, "C8": -0.02, "C9": 0.0, "C10": -0.03, "C11": -0.2, "C12": -0.02, "C13": -0.01, "C14": -0.02, "C15": -0.01, "H1": 0.09, "H2": 0.1, "H3": 0.12, "H4": 0.13, "H5": 0.08, "H6": 0.08, "H7": 0.08, "H8": 0.49, "H9": 0.08, "H10": 0.1, "H11": 0.49, "O1": -1.18, "O2": -1.38, "O3": -1.25, "O4": -1.39}, "mean_basin_volumes_Å3": {"C": 10.4, "H": 5.6, "O": 16.7, "N": 16.5, "S": 5.5}}, "ground_state": {"method": "r²SCAN+rVV10", "program": "our DFT code", "energy_above_hull_meV_per_atom": 240, "magnetic_order": "none"}, "notes_on_the_results": {"notes": ["The remaining notes are on the crystal's structure and ground state.", "Its volume ends 6% smaller than in the measured structure from which it began. The calculation leaves out thermal and zero-point expansion."]}, "run_times": {"this_property": ["Our DFT code, r²SCAN+rVV10 single point with Bader charges (64 atoms, 72 k-points): 56 s on 16 vCPUs (AMD EPYC)."]}}